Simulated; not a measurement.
{"formula": "Cs2RbSb2Cl9", "space_group": "P-3m1", "property": "Mössbauer parameters", "of": {"nucleus": "121Sb"}, "method": {"name": "r²SCAN+rVV10", "program": "dft", "known_error": "In our tests its isomer shifts missed 16 measured ones by 0.5 mm/s on average, and its quadrupole couplings missed 83 measured ones of various elements, three of them Sb's, by 10% in the median."}, "notes": ["The parameters are for atoms at rest. Velocities are for the γ ray of 37.13 keV. The coupling is eQVzz, for the ground level's tabulated quadrupole moment Q of −543 mb (Stone, IAEA, INDC(NDS)-0833, 2021).", "The isomer shift is against InSb, from the density at the nucleus by a straight line that is fitted to the measured shifts of 16 sites. In our tests that line put InSb itself at +0.47 mm/s, and not at zero. How well it ranks similar crystals hasn't been tested.", "Spin–orbit coupling is left out, which can move the gradients at and beside Sb. In our tests it moved some heavy elements' by next to nothing, and Bi's in Bi₂Se₃ by over half.", "The remaining notes are on the crystal's structure and ground state.", "The gap of a halide in r²SCAN+rVV10 is typically 25 to 35% too narrow, by our tests.", "With spin–orbit coupling a gap in r²SCAN+rVV10 is usually too narrow, so it needn't be nearer the real one than the gap without."], "values": {"sites": {"Sb": {"isomer_shift_mm_per_s": -9.55, "quadrupole_coupling_mm_per_s": 2.14, "Vzz_1e21_V_per_m2": -4.89, "asymmetry": 0, "Vzz_axis": "along c"}}}, "structure": {"cell": {"a": 7.441, "c": 9.245}, "sites": [["Cs", "2d", "1/3", "2/3", 0.3326], ["Rb", "1a", 0, 0, 0], ["Sb", "2d", "1/3", "2/3", 0.8096], ["Cl", "3e", 0.5, 0, 0], ["Cl", "6i", 0.1694, 0.8306, 0.6629]], "relaxed_in": "r²SCAN+rVV10", "starting_structure": "a calculated one, made by putting other elements into a structure from the Materials Project or the Crystallography Open Database and relaxing it with the learned potential PET-OMat"}, "ground_state": {"method": "r²SCAN+rVV10", "program": "dft", "energy_above_hull_meV_per_atom": 6, "magnetic_order": "none"}, "notes_on_the_results": {"notes": ["By Löwdin's projections, Sb's valence shell holds 1.92 s and 1.99 p electrons, of which the p orbital along the axis of Vzz holds 0.69 electrons, and the two across it 0.65 each on average. These counts move charge from anions to cations, so they compare only between sites with like neighbours, and to about 0.03 electron. In our tests an imbalance of under 0.2 electron followed the gradient poorly. In a few test crystals an s electron was worth about −19 mm/s of shift, and a p electron +1."]}, "run_times": {"this_property": ["r²SCAN+rVV10 single point with electric field gradients (14 atoms, 100 k-points): 16 s on 4 vCPUs (Intel Xeon).", "r²SCAN+rVV10 single point (14 atoms, 100 k-points): 20 s on 4 vCPUs (Intel Xeon).", "Together these used 2.4 vCPU-minutes."]}}